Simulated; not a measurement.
{"material": "MoSSe on GaGeTe", "family": "stacked monolayers of unlike semiconductors", "design": {"first": "GaGeTe", "second": "MoSSe"}, "what": "The band offsets of one monolayer on another. The barrier for an electron is the second sheet's conduction edge less the first's, and for a hole the first's valence edge less the second's. Where a sheet's two faces are of different elements, the one named last faces the other sheet. A polar sheet's free structure may be given either way up. No sheet's stability was tested. Structures are Cartesian, in Å.", "method": "Each free sheet is relaxed in r²SCAN+rVV10 within its structure type, after a rough relaxation in PBEsol. Its band edges against the vacuum are HSE06's, with r²SCAN's shift by spin–orbit coupling. A slightly strained common cell, relaxed in r²SCAN+rVV10, adds the dipole that joining makes. It stands for a twisted or incommensurate stack, on which the spacing and binding depend. The sheets' mixing of states and screening of each other are left out, as are excitons, and an alloy is one ordered cell. All is in VASP, without spin polarisation.", "check_against_measurements": {"summary": "No barrier for electrons was scored against a measurement in this family. Five between dichalcogenides of Mo, W or Pt were missed by 0.07 eV on average (Baranowski 2017, Li 2021, Catanzaro 2023, Zhao 2024, Zhang 2025). The one that was found for another sheet, from MoS₂ into BN, is converted from two measurements for holes that disagree (Xing 2020, Huberich 2026), and the calculation is 1.3 eV under their mean. The barrier for holes failed its check, mostly through doubtful measurements that it missed by up to 2.8 eV, as from WSe₂ into SnS₂ (Zribi 2019). It was 0.4 to 0.5 eV too small into BN from three dichalcogenides (Ulstrup 2019, Sushko 2020, Magorrian 2022), and 0.4 too large from MoSe₂ into PbI₂ (Xiao 2020). From WS₂ into GaS it is 0.97 eV, against 0.58 for stoichiometric GaS and 0.92 for a sulphur-poor film (Lu 2021). The least change below is a guess from those misses. No binding energy was checked.", "properties": {"barrier for electrons": {"bar": "unchecked", "least_change_taken_as_resolved": "0.6 eV"}}, "failed": {"barrier for holes": "an error in a change of 1.12 eV, against a bar of 0.35 and 1.07 for predicting no change, mostly through three doubtful measurements among nine"}}, "caution": "Some of these results are doubtful; see the notes after them.", "first": {"name": "GaGeTe", "formula": "GaGeTe", "structure_type": "a honeycomb of Ge between two of GaTe", "edges_against_the_facing_vacuum_eV": {"r2SCAN": {"valence": -5.167, "conduction": -3.912}, "HSE06": {"valence": -5.391, "conduction": -3.722}, "HSE06_with_spin_orbit_shift": {"valence": -5.299, "conduction": -3.714}}, "edges_in_this_cell's_zone": ["0.07 Å⁻¹ from Γ", "Γ"], "gap_eV": 1.585, "least_direct_gap_eV": 1.588, "vacuum_rise_from_far_to_facing_side_eV": 0.0, "before_relaxing": {"symbols": ["Ga", "Ge", "Te", "Ge", "Ga", "Te"], "cell": [[4.131088, 0.0, 0.0], [-2.065544, 3.577627, 0.0], [0.0, 0.0, 22.272338]], "positions": [[0.0, 0.0, 14.005395], [0.0, 0.0, 11.530852], [0.0, 2.385085, 15.272338], [2.065544, 1.192542, 10.741486], [2.065544, 1.192542, 8.266943], [0.0, 2.385085, 7.0]]}, "relaxed": {"symbols": ["Ga", "Ge", "Te", "Ge", "Ga", "Te"], "cell": [[4.049257, 0.0, 0.0], [-2.024629, 3.50676, 0.0], [0.0, 0.0, 22.171237]], "positions": [[0.0, 0.0, 13.910005], [0.0, 0.0, 11.484491], [0.0, 2.33784, 15.171237], [2.024629, 1.16892, 10.686745], [2.024629, 1.16892, 8.261232], [0.0, 2.33784, 7.0]]}}, "second": {"name": "MoSSe", "formula": "MoSeS", "structure_type": "trigonal prisms, like MoS₂", "edges_against_the_facing_vacuum_eV": {"r2SCAN": {"valence": -5.475, "conduction": -3.816}, "HSE06": {"valence": -5.696, "conduction": -3.662}, "HSE06_with_spin_orbit_shift": {"valence": -5.606, "conduction": -3.668}}, "edges_in_this_cell's_zone": ["K", "K"], "gap_eV": 1.938, "least_direct_gap_eV": 1.938, "vacuum_rise_from_far_to_facing_side_eV": -0.748, "before_relaxing": {"symbols": ["S", "Mo", "Se"], "cell": [[3.1571, 0.0, 0.0], [-1.57855, 2.734129, 0.0], [0.0, 0.0, 17.374148]], "positions": [[-0.0, 1.822753, 7.0], [0.0, 0.0, 8.576602], [-0.0, 1.822753, 10.374148]]}, "relaxed": {"symbols": ["S", "Mo", "Se"], "cell": [[3.239897, 0.0, 0.0], [-1.619949, 2.805833, 0.0], [0.0, 0.0, 17.215508]], "positions": [[-0.0, 1.870555, 7.0], [-0.0, 0.0, 8.522285], [-0.0, 1.870555, 10.215508]]}}, "alignment": "type I, with both carriers lowest in GaGeTe", "barriers_from_first_into_second_eV": {"electron": 0.12, "hole": 0.233}, "stack": {"principal_strains": [[-0.019, -0.019], [0.0201, 0.0201]], "spacing_A": 3.684, "rigid_binding_meV_per_A2": 15.03, "rise_of_second_sheet_by_the_dipole_eV": 0.074, "before_relaxing": {"symbols": ["Ga", "Ge", "Te", "Ge", "Ga", "Te", "Ga", "Ge", "Te", "Ge", "Ga", "Te", "Ga", "Ge", "Te", "Ge", "Ga", "Te", "Ga", "Ge", "Te", "Ge", "Ga", "Te", "Ga", "Ge", "Te", "Ge", "Ga", "Te", "Ga", "Ge", "Te", "Ge", "Ga", "Te", "Ga", "Ge", "Te", "Ge", "Ga", "Te", "Ga", "Ge", "Te", "Ge", "Ga", "Te", "Ga", "Ge", "Te", "Ge", "Ga", "Te", "S", "Mo", "Se", "S", "Mo", "Se", "S", "Mo", "Se", "S", "Mo", "Se", "S", "Mo", "Se", "S", "Mo", "Se", "S", "Mo", "Se", "S", "Mo", "Se", "S", "Mo", "Se", "S", "Mo", "Se", "S", "Mo", "Se", "S", "Mo", "Se", "S", "Mo", "Se"], "cell": [[11.916972, 0.0, 0.0], [-5.958487, 10.320402, 0.0], [0.0, 0.0, 28.815745]], "positions": [[0.0, 0.0, 13.910005], [0.0, 0.0, 11.484491], [0.0, 2.293423, 15.171237], [1.986163, 1.146711, 10.686745], [1.986163, 1.146711, 8.261232], [0.0, 2.293423, 7.0], [-1.986162, 3.440134, 13.910005], [-1.986162, 3.440134, 11.484491], [-1.986162, 5.733557, 15.171237], [0.0, 4.586845, 10.686745], [0.0, 4.586845, 8.261232], [-1.986162, 5.733557, 7.0], [-3.972325, 6.880268, 13.910005], [-3.972325, 6.880268, 11.484491], [-3.972324, 9.173691, 15.171237], [-1.986162, 8.026979, 10.686745], [-1.986162, 8.026979, 8.261232], [-3.972324, 9.173691, 7.0], [3.972324, 0.0, 13.910005], [3.972324, 0.0, 11.484491], [3.972324, 2.293423, 15.171237], [5.958486, 1.146711, 10.686745], [5.958486, 1.146711, 8.261232], [3.972324, 2.293423, 7.0], [1.986162, 3.440134, 13.910005], [1.986162, 3.440134, 11.484491], [1.986162, 5.733557, 15.171237], [3.972324, 4.586845, 10.686745], [3.972324, 4.586845, 8.261232], [1.986162, 5.733557, 7.0], [-1e-06, 6.880268, 13.910005], [-1e-06, 6.880268, 11.484491], [-0.0, 9.173691, 15.171237], [1.986162, 8.026979, 10.686745], [1.986162, 8.026979, 8.261232], [-0.0, 9.173691, 7.0], [7.944648, 0.0, 13.910005], [7.944648, 0.0, 11.484491], [7.944648, 2.293423, 15.171237], [9.93081, 1.146711, 10.686745], [9.93081, 1.146711, 8.261232], [7.944648, 2.293423, 7.0], [5.958486, 3.440134, 13.910005], [5.958486, 3.440134, 11.484491], [5.958486, 5.733557, 15.171237], [7.944648, 4.586845, 10.686745], [7.944648, 4.586845, 8.261232], [5.958486, 5.733557, 7.0], [3.972323, 6.880268, 13.910005], [3.972323, 6.880268, 11.484491], [3.972323, 9.173691, 15.171237], [5.958486, 8.026979, 10.686745], [5.958486, 8.026979, 8.261232], [3.972323, 9.173691, 7.0], [8.560211, 1.228503, 21.815745], [9.935246, 2.551631, 20.29346], [8.560211, 1.228503, 18.600237], [6.268486, 3.610135, 21.815745], [7.643521, 4.933262, 20.29346], [6.268486, 3.610135, 18.600237], [5.351796, 0.434626, 21.815745], [6.726831, 1.757754, 20.29346], [5.351796, 0.434626, 18.600237], [3.97676, 5.991766, 21.815745], [5.351795, 7.314894, 20.29346], [3.97676, 5.991766, 18.600237], [3.06007, 2.816257, 21.815745], [4.435105, 4.139385, 20.29346], [3.06007, 2.816257, 18.600237], [-3.815106, 9.961151, 21.815745], [3.518415, 0.963877, 20.29346], [-3.815106, 9.961151, 18.600237], [1.685034, 8.373397, 21.815745], [3.06007, 9.696525, 20.29346], [1.685034, 8.373397, 18.600237], [0.768345, 5.197889, 21.815745], [2.14338, 6.521017, 20.29346], [0.768345, 5.197889, 18.600237], [-0.148345, 2.02238, 21.815745], [1.22669, 3.345508, 20.29346], [-0.148345, 2.02238, 18.600237], [4.89345, 9.167274, 21.815745], [0.31, 0.17, 20.29346], [4.89345, 9.167274, 18.600237], [-1.523381, 7.57952, 21.815745], [-0.148346, 8.902648, 20.29346], [-1.523381, 7.57952, 18.600237], [9.476901, 4.404012, 21.815745], [-1.065036, 5.72714, 20.29346], [9.476901, 4.404012, 18.600237], [7.185175, 6.785643, 21.815745], [-3.356761, 8.108771, 20.29346], [7.185175, 6.785643, 18.600237]]}, "relaxed": {"symbols": ["Ga", "Ge", "Te", "Ge", "Ga", "Te", "Ga", "Ge", "Te", "Ge", "Ga", "Te", "Ga", "Ge", "Te", "Ge", "Ga", "Te", "Ga", "Ge", "Te", "Ge", "Ga", "Te", "Ga", "Ge", "Te", "Ge", "Ga", "Te", "Ga", "Ge", "Te", "Ge", "Ga", "Te", "Ga", "Ge", "Te", "Ge", "Ga", "Te", "Ga", "Ge", "Te", "Ge", "Ga", "Te", "Ga", "Ge", "Te", "Ge", "Ga", "Te", "S", "Mo", "Se", "S", "Mo", "Se", "S", "Mo", "Se", "S", "Mo", "Se", "S", "Mo", "Se", "S", "Mo", "Se", "S", "Mo", "Se", "S", "Mo", "Se", "S", "Mo", "Se", "S", "Mo", "Se", "S", "Mo", "Se", "S", "Mo", "Se", "S", "Mo", "Se"], "cell": [[11.916972, 0.0, 0.0], [-5.958487, 10.320402, 0.0], [0.0, 0.0, 29.12589]], "positions": [[-0.002519, -0.004358, 13.953129], [-0.000344, -0.000878, 11.536787], [0.003695, 2.297825, 15.232793], [1.98663, 1.147082, 10.716], [1.987606, 1.14736, 8.297273], [-8.2e-05, 2.292986, 7.000651], [-1.991783, 3.444575, 13.95404], [-1.987209, 3.442297, 11.537895], [-1.982728, 5.736732, 15.257024], [0.000154, 4.587079, 10.714525], [-5e-05, 4.585409, 8.297778], [-1.985993, 5.733517, 7.001947], [7.941314, 6.873263, 13.953998], [7.945937, 6.87696, 11.537679], [-3.975582, 9.162714, 15.244813], [-1.985855, 8.026044, 10.714478], [-1.987327, 8.02732, 8.297962], [-3.972378, 9.17386, 7.000468], [3.975097, -0.0023, 13.955839], [3.97363, -0.001704, 11.538787], [3.979843, 2.28836, 15.251615], [5.957739, 1.145393, 10.713907], [5.958251, 1.148111, 8.297215], [3.972834, 2.293882, 7.000585], [1.994737, 3.442901, 13.954025], [1.988221, 3.442907, 11.537856], [1.993116, 5.736982, 15.256535], [3.971397, 4.588348, 10.713157], [3.973911, 4.586406, 8.297101], [1.985975, 5.733618, 7.002223], [0.001658, 6.881375, 13.955345], [0.000761, 6.880177, 11.53801], [-0.001505, 9.170827, 15.262445], [1.986132, 8.027061, 10.714465], [1.987554, 8.027747, 8.297918], [-4.5e-05, 9.173469, 7.002248], [7.939045, 0.003439, 13.95615], [7.941377, 0.000105, 11.538808], [7.940198, 2.300506, 15.255656], [9.929921, 1.146915, 10.715825], [9.929395, 1.147246, 8.297293], [7.94394, 2.293524, 7.000547], [5.959209, 3.442326, 13.950008], [5.958283, 3.440875, 11.534572], [5.956641, 5.730534, 15.26112], [7.945788, 4.587073, 10.712481], [7.943324, 4.586088, 8.296825], [5.95854, 5.73275, 7.0], [3.975316, 6.878539, 13.954807], [3.972306, 6.879963, 11.538174], [3.961979, 9.176374, 15.248573], [5.959145, 8.026113, 10.714435], [5.958715, 8.025051, 8.296816], [3.972696, 9.173795, 7.000363], [8.554915, 1.221775, 22.111526], [9.931238, 2.548128, 20.618616], [8.567263, 1.219367, 18.937595], [6.267447, 3.61106, 22.104594], [7.642716, 4.933119, 20.602917], [6.265891, 3.609381, 18.92622], [5.35915, 0.433322, 22.107408], [6.727747, 1.757331, 20.60246], [5.348219, 0.441198, 18.928758], [3.974002, 5.993076, 22.103711], [5.354803, 7.312726, 20.60603], [3.97675, 5.993071, 18.927412], [3.062391, 2.822787, 22.115222], [4.434086, 4.142047, 20.604164], [3.047679, 2.822299, 18.943918], [-3.808043, 9.959634, 22.120951], [3.521061, 0.969677, 20.615338], [-3.814039, 9.973281, 18.951771], [1.682906, 8.370655, 22.101691], [3.0621, 9.690842, 20.607588], [1.689684, 8.37089, 18.924304], [0.766488, 5.206407, 22.111024], [2.141506, 6.519985, 20.600511], [0.758764, 5.191147, 18.935111], [-0.152753, 2.024504, 22.12589], [1.222016, 3.347842, 20.620386], [-0.151256, 2.015461, 18.961206], [4.890161, 9.159161, 22.11556], [0.312617, 0.169001, 20.628293], [4.907382, 9.169753, 18.946274], [-1.518259, 7.580947, 22.103957], [-0.146653, 8.904044, 20.597419], [-1.525599, 7.582804, 18.926309], [-2.442586, 4.407547, 22.111645], [-1.068657, 5.727342, 20.604465], [-2.441456, 4.393574, 18.935632], [7.186442, 6.785057, 22.107765], [-3.353688, 8.111315, 20.609127], [7.192314, 6.791046, 18.931043]]}}, "notes_on_the_results": {"warnings": ["One barrier is too near zero for this method to settle the type of alignment."]}, "run_times": ["r²SCAN+rVV10 relaxation of a free sheet in VASP, on 8×8 k-points (6 atoms): 556 s on 16 vCPUs (AMD EPYC).", "r²SCAN and HSE06 bands of a free sheet in VASP, on 12×12 k-points (6 atoms): 1,013 s on 16 vCPUs (AMD EPYC).", "r²SCAN bands of a free sheet with spin–orbit coupling in VASP, on 24×24 k-points (6 atoms): 362 s on 16 vCPUs (AMD EPYC).", "r²SCAN+rVV10 relaxation of a free sheet in VASP, on 10×10 k-points (3 atoms): 259 s on 16 vCPUs (AMD EPYC).", "r²SCAN and HSE06 bands of a free sheet in VASP, on 18×18 k-points (3 atoms): 279 s on 16 vCPUs (Intel Xeon).", "r²SCAN bands of a free sheet with spin–orbit coupling in VASP, on 36×36 k-points (3 atoms): 435 s on 16 vCPUs (Intel Xeon).", "r²SCAN+rVV10 search for the stack's spacing in VASP, on 2×2 k-points (93 atoms): 7,100 s on 60 vCPUs (Intel Xeon).", "r²SCAN+rVV10 relaxation of the stack in VASP, on 2×2 k-points (93 atoms): 5,195 s on 60 vCPUs (Intel Xeon).", "r²SCAN+rVV10 energy and dipole of the stack in VASP, on 2×2 k-points (93 atoms): 1,412 s on 60 vCPUs (AMD EPYC).", "r²SCAN+rVV10 energy and dipole of the stack's lower sheet in VASP, on 2×2 k-points (54 atoms): 950 s on 60 vCPUs (Intel Xeon).", "r²SCAN+rVV10 energy and dipole of the stack's upper sheet in VASP, on 2×2 k-points (39 atoms): 2,139 s on 60 vCPUs (Intel Xeon)."]}